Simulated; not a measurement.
{"formula": "CaCu4Au", "space_group": "F-43m", "property": "optical response and colour of a metal", "method": {"name": "r²SCAN", "program": "dft", "known_error": "In our tests on 21 metals, its reflectance near 633 nm missed the measured one by 4 percentage points in the median, but by 19 to 28 in copper, TiN and AuAl₂, and in an earlier test by 38 in VN."}, "notes": ["The spectrum is that of independent particles, without local fields or spin–orbit coupling. The free electrons' damping isn't calculated, but taken as 0.1 eV. The transitions between bands are smeared by 0.1 eV, and their lifetimes, which would smooth peaks and dips, are left out.", "A reflectance is a flat surface's at normal incidence, and the colour is that of its mirror reflection in daylight. They and ε are means over polarisations. The film is free-standing and has that mean ε, and the sunlight is AM1.5G. The sphere is far smaller than the wavelength, and a value for a range is a mean over photon energy. The dip is the lowest clear local minimum from 390 to 750 nm, and its place is only rough.", "r²SCAN puts the filled d bands of Cu too high, so any transitions from them begin too low, in a true metal by some tenths of an eV.", "The lowest plasmon is taken as the first energy at which ε₁ rises through zero with an ε₂ under 2, or under 5 if that zero is sharp. The strongest peak of energy loss can lie far higher. Over 8 eV ε₁ often grazes zero, so the plasmon can be many eV wide, and another zero could have counted. Its energy hasn't been tested against measurement."], "structure": {"cell": {"a": 7.083}, "sites": [["Ca", "4a", 0, 0, 0], ["Cu", "16e", 0.6242, 0.6242, 0.6242], ["Au", "4c", 0.25, 0.25, 0.25]], "relaxed_in": "r²SCAN", "starting_structure": "a calculated one from the Alexandria database"}, "values": {"unscreened_plasma_energy_of_free_electrons_eV": 5.3, "lowest_plasmon_eV": 9.17, "interband_onset_eV": null, "reflectance_percent": {"450 nm": 55, "550 nm": 57, "633 nm": 60, "650 nm": 60}, "permittivity_at_633_nm": {"ε1": -6.8, "ε2": 15}, "dip_in_reflectance": {"wavelength_nm": 500, "reflectance_percent": 51}, "interband_ε2": {"0.5 eV": 43, "0.75 eV": 45, "1 eV": 41, "1.25 eV": 31, "1.5 eV": 18, "2 eV": 14, "3 eV": 10, "5 eV": 4.8}, "plasmonic_quality_−ε1/ε2_at_633_nm": 0.46, "colour_CIELAB": {"L*": 80, "a*": 4, "b*": 2, "C*": 5}, "sunlight_absorbed_by_an_opaque_piece_percent": 33, "daylight_through_a_10_nm_film_percent": 32, "absorption_of_a_small_sphere_in_water_um2_per_um3": {"400 to 700 nm": 21, "700 to 1350 nm": 4.6}, "mean_interband_ε2_from_800_to_2500_nm": 37}, "ground_state": {"method": "r²SCAN", "program": "dft", "energy_above_hull_meV_per_atom": 77, "magnetic_order": "none"}, "notes_on_the_results": {"notes": ["The mean ε₁ first rises through zero at 4.82 eV, but with an ε₂ of 4.1 that is too damped to count as a plasmon. With such a loss a zero counts only if its width is under a fifth of its energy, and this one's width is 1.34 eV. The lowest zero that is sharp, or has little loss, is the plasmon at 9.17 eV.", "Up to 8 eV, the mean ε₂ of the transitions between bands has a local peak of 5.7 at 5.4 eV. It is already over 1 at 0.3 eV, the lowest energy that is looked at, so no onset is given. A clear window, in which it stays under 1 just above the plasmon, is looked for only where the plasmon lies under 5 eV.", "Between 0.5 and 5 eV, a small sphere of it in water absorbs with its most prominent peak at 4.64 eV, where its cross-section for each volume is 87 μm² per μm³ and ε is −1.1 + 4.3i. The sphere's plasmon needs ε₁ near −3.5 and a small ε₂."]}, "run_times": {"this_property": ["r²SCAN single point with independent-particle optics (6 atoms, 9×9×9 k-mesh, 87 bands, k·p interpolation between the k-points): 21 s on 4 vCPUs (AMD EPYC)."]}}